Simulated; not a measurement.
{"formula": "Co7(TeO3)4Br6", "space_group": "C2/c", "property": "band gap and magnetic moments under pressure", "method": {"name": "r²SCAN+U (U = 2.3 eV on Co), from cells of slightly less and more volume with the shape and atoms relaxed, at 0 K", "program": "dft", "known_error": "In our tests of r²SCAN on nine mostly stiff crystals without moments, the gap's dE/d ln V was on average 1.0 eV from the measured one and its dE/dP 7 meV per GPa, though a soft crystal's error per GPa can be many times that, and those tests say nothing of a magnet's slopes."}, "notes": ["The slopes leave out spin–orbit coupling, which can change them.", "The remaining notes are on the crystal's structure and ground state.", "In our tests on oxides, the gap in r²SCAN with a U missed measured ones by 0.5 eV on average, and was about as often too wide as too narrow.", "r²SCAN+U can choose the wrong magnetic order, or give one to a crystal that really has none."], "values": {"gap_slope_with_pressure_meV_per_GPa": -58.3, "gap_slope_with_log_volume_eV": 1.83, "least_direct_gap_slope_with_log_volume_eV": 1.65, "log_moment_slope_with_log_volume": 0.05, "hydrostatic_bulk_modulus_GPa": 31.4}, "structure": {"cell": {"a": 20.838, "b": 8.573, "c": 14.76, "beta": 124.43}, "sites": [["Co", "4a", 0, 0, 0], ["Co", "8f", 0.1629, 0.1048, 0.1601], ["Co", "8f", 0.2109, 0.307, 0.8782], ["Co", "8f", 0.2112, 0.3201, 0.3813], ["Te", "8f", 0.1185, 0.009, 0.4015], ["Te", "8f", 0.1784, 0.5025, 0.1416], ["Br", "8f", 0.0485, 0.2435, 0.1441], ["Br", "8f", 0.092, 0.1814, 0.6781], ["Br", "8f", 0.1157, 0.4865, 0.8862], ["O", "8f", 0.0958, 0.0295, 0.007], ["O", "8f", 0.1843, 0.18, 0.4716], ["O", "8f", 0.1984, 0.1366, 0.9601], ["O", "8f", 0.2114, 0.2985, 0.1435], ["O", "8f", 0.2258, 0.4983, 0.3001], ["O", "8f", 0.2318, 0.1114, 0.3262]], "relaxed_in": "r²SCAN+U (U = 2.3 eV on Co)", "starting_structure": "a calculated one from the Materials Project"}, "ground_state": {"method": "r²SCAN+U", "program": "dft", "energy_above_hull_meV_per_atom": 0, "band_gap_eV": 2.88, "band_gap_with_spin_orbit_eV": 2.86, "magnetic_order": "ferrimagnetic"}, "notes_on_the_results": {"notes": ["With 2% less and more volume (steps of 0.02 in ln V), and the shape and atoms relaxed, in the same magnetic order, the pressure changes by +0.67 and −0.59 GPa, which is a bulk modulus of 31.4 GPa. Each 1% of volume changes a by 0.34%, b by 0.17% and c by 0.24%, and the angles too.", "The r²SCAN+U gap changes by −37 meV when squeezed and by +36 meV when stretched, so dE/d ln V is 1.83 eV and dE/dP is −58.3 meV per GPa.", "The least direct gap changes by −34 meV when squeezed and by +32 meV when stretched, so its dE/d ln V is 1.65 eV and its dE/dP is −52.4 meV per GPa.", "The integral of the spin density's size, which is 0.71 μB per atom, changes by −0.11% when squeezed and by +0.11% when stretched, so d ln m/d ln V is 0.05. The net moment doesn't change."]}, "run_times": {"this_property": ["r²SCAN+U relaxation in a fixed cell, 7 runs (58 atoms, 45 k-points, spin-polarised): from 3.8 min (3 steps) to 12 min (6 steps) on 16 vCPUs (Intel Xeon), summing to 58 min.", "r²SCAN+U single point with band energies, 3 runs (58 atoms, 45 k-points, bands at 33 k-points, spin-polarised): 2.3 to 3.4 min each on 16 vCPUs (Intel Xeon), summing to 8.5 min.", "Together these used 18 vCPU-hours."]}}